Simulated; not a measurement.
{"formula": "Sc12Cu5In", "space_group": "Immm", "property": "optical response and colour of a metal", "method": {"name": "r²SCAN", "program": "dft", "known_error": "In our tests on 21 metals, its reflectance near 633 nm missed the measured one by 4 percentage points in the median, but by 19 to 28 in copper, TiN and AuAl₂, and in an earlier test by 38 in VN."}, "notes": ["The spectrum is that of independent particles, without local fields or spin–orbit coupling. The free electrons' damping isn't calculated, but taken as 0.1 eV. The transitions between bands are smeared by 0.1 eV, and their lifetimes, which would smooth peaks and dips, are left out.", "A reflectance is a flat surface's at normal incidence, and the colour is that of its mirror reflection in daylight. They and ε are means over polarisations. The film is free-standing and has that mean ε, and the sunlight is AM1.5G. The sphere is far smaller than the wavelength, and a value for a range is a mean over photon energy.", "r²SCAN puts the filled d bands of Cu too high, so any transitions from them begin too low, in a true metal by some tenths of an eV.", "The lowest plasmon is taken as the first energy at which ε₁ rises through zero with an ε₂ under 2, or under 5 if that zero is sharp. The strongest peak of energy loss can lie far higher. Over 8 eV ε₁ often grazes zero, so the plasmon can be many eV wide, and another zero could have counted. Its energy hasn't been tested against measurement."], "structure": {"cell": {"a": 8.877, "b": 8.93, "c": 9.34}, "sites": [["Sc", "8l", 0, 0.2917, 0.3201], ["Sc", "8m", 0.1991, 0, 0.2253], ["Sc", "8n", 0.1825, 0.2825, 0], ["Cu", "2a", 0, 0, 0], ["Cu", "4e", 0.3623, 0, 0], ["Cu", "4j", 0.5, 0, 0.3716], ["In", "2c", 0.5, 0.5, 0]], "relaxed_in": "r²SCAN", "starting_structure": "a calculated one from the Alexandria database"}, "values": {"unscreened_plasma_energy_of_free_electrons_eV": 1.31, "least_unscreened_plasma_energy_over_polarisations_eV": 1.2, "polarisation_of_plasmon_and_onset": "along a", "lowest_plasmon_eV": 13.02, "interband_onset_eV": null, "reflectance_percent": {"450 nm": 47, "550 nm": 53, "633 nm": 58, "650 nm": 59}, "permittivity_at_633_nm": {"ε1": -6.0, "ε2": 15}, "interband_ε2": {"0.5 eV": 61, "0.75 eV": 56, "1 eV": 40, "1.25 eV": 33, "1.5 eV": 28, "2 eV": 14, "3 eV": 8.7, "5 eV": 6.3}, "plasmonic_quality_−ε1/ε2_at_633_nm": 0.41, "colour_CIELAB": {"L*": 78, "a*": 1, "b*": 6, "C*": 6}, "sunlight_absorbed_by_an_opaque_piece_percent": 42, "daylight_through_a_10_nm_film_percent": 33, "width_of_hyperbolic_range_eV": 0.0, "absorption_of_a_small_sphere_in_water_um2_per_um3": {"400 to 700 nm": 23, "700 to 1350 nm": 5.0}, "mean_interband_ε2_from_800_to_2500_nm": 42}, "ground_state": {"method": "r²SCAN", "program": "dft", "energy_above_hull_meV_per_atom": 27, "magnetic_order": "none"}, "notes_on_the_results": {"notes": ["The free electrons' plasma energy is 1.31 eV (1.4 along a, 1.3 along b and 1.2 along c). The plasmon is given for light polarised along a, where the crystal conducts best. That polarisation's ε₁ first rises through zero at 0.32 eV, but with an ε₂ of 82 that is too damped to count as a plasmon. The lowest zero that is sharp, or has little loss, is the plasmon at 13.02 eV.", "For light polarised along a, the ε₂ of the transitions between bands is already over 1 at 0.3 eV, the lowest energy that is looked at, so no onset is given. A clear window, in which it stays under 1 just above the plasmon, is looked for only where the plasmon lies under 5 eV.", "At 633 nm, depending on the polarisation, it reflects 53% along a, 59% along b and 63% along c, a contrast of 10 points.", "The absorption of a small sphere of it in water has no strong, clear peak between 0.5 and 5 eV, but rises to 68 μm² per μm³ by 5 eV. The sphere's plasmon needs ε₁ near −3.5 and a small ε₂.", "From 3.76 eV to 4.45 eV, ε₁ is negative for one polarisation and positive for another, and that is the widest of several such stretches. But to count as hyperbolic it has to be larger in size than ε₂ in both, and no such range is 0.05 eV wide. Within that stretch it comes nearest at 4.12 eV, where ε is −0.81 + 7.0i along a, 0.73 + 7.3i along b and 0.46 + 8.8i along c."]}, "run_times": {"this_property": ["r²SCAN single point with independent-particle optics (18 atoms, 192 k-points, 48-point k-mesh for the optics, 287 bands, k·p interpolation between the k-points): 75 s on 16 vCPUs (AMD EPYC)."]}}